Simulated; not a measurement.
{"property": "binding of a point defect to a dislocation", "host": "AlN", "host_structure": "wurtzite", "dislocation": "threading mixed (a+c) dislocation", "burgers_vector": "1/3⟨11-23⟩, 5.87 Å long", "line": "[0001]", "glide_plane": "{1-100}", "form": "a bonding that the learned potential proposed, split or spread over 8 Å", "defect": "Mg in place of Al", "series": ["Substitutes for Al, and its vacancy, at the threading mixed (a+c) dislocation in AlN, by defect", "Mg in place of Al at the dislocations of AlN, by dislocation"], "definition": "The defect's energy in the perfect crystal less that at its best place found at the core, each over the same cell without it, so that a positive value means attraction. The defect is defined by the atoms added and removed, and may take any shape. The main value has the Fermi level at the middle of each method's own gap, and on each side the charge that HSE06 makes stable there, among those found. The cores' own bands keep their filling.", "cell": "A periodic cell of 672 atoms, 10.0 Å long along the line, has two straight dislocations of opposite sign. Each lies 17 Å from the nearest other, and the cell was strained to cancel its mean stress, except along the line. One dislocation takes the defect.", "method": "Plane-wave PAW DFT in our DFT code, at 0 K, with no vibrations or spin–orbit coupling. Every run has a cutoff of 330 eV (the middle of its fade, and below the program's default for many elements) and Gaussian smearing of 0.01 eV. r²SCAN relaxed the structures, at its own lattice. The values in HSE06 and a dielectric-dependent r²SCAN hybrid (23.6% exact exchange, which is 1/ε∞ in r²SCAN) are single points on those. Each supercell's energy follows our DFT code's search for lower electronic states, magnetic ones included. The reference is a perfect supercell of 672 atoms with the same length along the line. Forces are under 0.02 eV/Å, at the k-point (¼, ¼, ¼). Charged cells have Kumagai and Oba's correction, with r²SCAN's static permittivity (a mean of 8.2), and the two cells are aligned by the potential at the atoms farthest from the cores. A charge counts only where our own test finds its carriers bound to the defect, and not spread through the cell or along a core. A carrier that only a hybrid's own relaxation would trap is missed.", "search": "At the core the learned potential PET-MAD made 65 relaxations, from unlike sites and from random leaps. At each charge of the main search another learned potential relaxed 45 starts. DFT relaxed 14 structures: the lowest of those and some sites picked for their strain or bonding, and at other charges its own lowest and some with a bond opened. The perfect crystal was searched likewise, with 4 in DFT.", "known_errors": "This kind of calculation missed its small check against measurements. In Si, r²SCAN binds neutral O 44% and neutral B 90% more strongly than measured, and neutral Au 53% more weakly, though measurements average over sites. A weaker check of sites, mostly against images of nitride alloys, passed with 9 of 10: in eight cases in GaN, AlN and diamond (four from one experiment) r²SCAN puts the solute on the observed side of the core, as its size alone would, and in GaN it picks the dislocation that gathers more Al, but not the one that gathers more Mg. Binding energies in other hosts, and the charge levels, are unchecked. In 15 repeats, a cell with 1.8 times the atoms changed r²SCAN's binding by 0.025 eV (3%) on average, and by up to 0.08 eV (20%) for a charged dopant in GaAs. In 5, a longer line changed it by 0.016 eV (1%) on average. In 29 random cases, two searches from different seeds, one twice as wide and neither with exchanges of atoms, gave main values within 0.05 eV in 25. For a vacancy and an interstitial in SiC they differed by 0.6 and 0.7 eV (19 and 66%). In 6 cases the energy at some charge differed by over 0.1 eV, so the other charges and the levels are less sure. On 67 bindings in 14 semiconductors, r²SCAN in VASP differed by 0.024 eV (2%) on average, and at most by 0.18 eV (43%), for Cu in InP. That leaves out five in which VASP ended in another spin state, and those in which it gave no value. In 58 tests of r²SCAN, PBEsol and RPBE on small cells, these settings gave forces within 0.5% of those at 600 eV with the default cores.", "charge": {"at_the_core": -1, "in_the_perfect_crystal": -1}, "binding_energy_eV": {"r²SCAN": 1.25, "HSE06": 1.24, "dielectric-dependent r²SCAN hybrid": 1.33}, "agreement": "All find attraction. They span 0.09 eV, or 7% of their mean size.", "by_charge": {"+3": {"r²SCAN at the core": "changes the other dislocation's bonds, probably by passing carriers to it", "r²SCAN in the perfect crystal": "not calculated"}, "+1": {"r²SCAN at the core": "4 N at 2.01–2.23 Å, 0.0 μB", "r²SCAN in the perfect crystal": "leaves holes in a band"}, "0": {"r²SCAN at the core": "4 N at 2.07–2.34 Å, 1.0 μB", "r²SCAN in the perfect crystal": "4 N at 2.00–2.17 Å, 1.0 μB", "binding_eV": {"r²SCAN": 2.28, "HSE06": 2.37}}, "−1": {"r²SCAN at the core": "4 N at 2.10–2.30 Å, 0.0 μB", "r²SCAN in the perfect crystal": "4 N at 2.02–2.05 Å, 0.0 μB", "binding_eV": {"r²SCAN": 1.25, "HSE06": 1.24}}}, "charge_levels": {"about": "Transitions between the charges that count, in eV above the perfect crystal's valence edge, so with no shallow, hydrogen-like ones. HSE06 has only the charges that r²SCAN makes stable, or nearly so, in or near its gap, at the core or in the crystal. The core's are given only within the window in which the clean core stays neutral, as judged by the clean array's bands and by opening or forming a bond to trap two carriers, with like trials of one. Here it's narrowed by a deeper trap, which separate runs found by relaxing a guest's charged form without the guest.", "r²SCAN": {"crystal's_gap": 4.91, "in_the_perfect_crystal": {"0/−1": 0.3}, "window": [0.9, 3.23], "at_the_core": {"+1/−1": 1.34}, "binding_eV_with_the_Fermi_level_at_the_window's_ends": [2.12, 1.25]}, "HSE06": {"crystal's_gap": 5.59, "in_the_perfect_crystal": {"0/−1": 0.65}, "window": [1.35, 3.78], "at_the_core": {"+1/−1": 1.96}, "binding_eV_with_the_Fermi_level_at_the_window's_ends": [2.46, 1.24]}}, "by_place": {"about": "r²SCAN's binding at each unlike place that it relaxed, with the charge −1 there and in the perfect crystal.", "columns": ["x from the core's middle (Å)", "y", "the clean site's volume (% over the crystal's)", "nearest atoms", "binding (eV)"], "rows": [[-0.2, -3.8, 15.1, "4 N at 2.10–2.30 Å", 1.25], [1.6, -3.0, 12.3, "4 N at 2.06–2.35 Å", 1.22], [0.0, 4.1, 6.3, "3 N at 1.97–2.01 Å", 0.76], [1.4, 5.0, -8.5, "4 N at 1.99–2.06 Å", 0.12], [7.7, -8.6, -0.1, "4 N at 2.02–2.05 Å", 0.03, "between the dislocations"]]}, "structures_in_r²SCAN": {"about": "Of the main states. Atoms are given in Å from the guest, with z along the line, and at the core y normal to {1-100}. The crystal's nearest neighbours are 1.89 Å apart. A Löwdin charge depends on its basis, and suits only a comparison of the two places.", "clean_core": {"period_ang": 4.98, "in_4.98_ang_of_line": {"rings_of_3_4_5_or_7_atoms": {"4": 2}, "atoms_without_their_four_usual_neighbours": {"Al bonded to 3 N": 2, "N bonded to 3 Al": 2}}, "shortest_and_longest_bonds_ang": {"Al–N": [1.78, 2.21]}, "least_and_greatest_bond_angle_deg": [82, 145]}, "at_the_core": {"ang_from_the_core's_middle": 3.8, "side": "away from the extra half-plane (stretched)", "clean_site's_Voronoi_volume_percent_over_the_crystal's": 15.1, "clean_site's_neighbours": {"N": 4}, "electron's_potential_energy_at_the_clean_site_over_the_far_atoms'_eV": -0.78, "nearest_atoms": "4 N at 2.10–2.30 Å", "ang_off_its_site": 0.12, "host_atoms_that_moved_over_0.3_bonds": 0, "Lowdin_charge_e": 1.63, "moment_added_to_the_cell_muB": 0.0, "charge_correction_eV": 0.05, "atoms": ["Mg 0.00 0.00 0.00", "N 0.03 -2.02 -0.55", "N 0.11 -0.01 2.14", "N 1.97 0.92 0.07", "N -1.87 0.82 -1.07", "Al 2.02 0.91 -1.75", "Al -1.68 0.76 2.14", "N -0.12 -0.12 -3.06", "Al -0.04 -1.91 -2.44", "Al 0.01 -1.88 2.55", "Al 1.54 -2.87 0.23", "Al -1.57 -2.90 -0.13", "Al -3.29 -0.17 -0.46"]}, "in_the_perfect_crystal": {"nearest_atoms": "4 N at 2.02–2.05 Å", "ang_off_its_site": 0.03, "host_atoms_that_moved_over_0.3_bonds": 0, "Lowdin_charge_e": 1.65, "moment_added_to_the_cell_muB": 0.0, "charge_correction_eV": 0.06, "atoms": ["Mg 0.00 0.00 0.00", "N 0.00 1.93 -0.61", "N 1.67 -0.96 -0.61", "N -1.67 -0.97 -0.61", "N 0.00 0.00 2.05", "N 0.00 0.00 -3.05", "Al 0.00 1.81 -2.46", "Al -1.57 -0.90 -2.46", "Al 1.57 -0.90 -2.46", "Al -1.55 -0.89 2.52", "Al 1.55 -0.89 2.52", "Al 0.00 1.78 2.52", "Al -3.11 -0.01 0.02", "Al 1.54 2.70 0.02", "Al -1.54 2.70 0.02", "Al 1.57 -2.69 0.02", "Al 3.11 -0.01 0.02", "Al -1.57 -2.69 0.02"]}}, "run_times": ["r²SCAN relaxation of the host alone in the dipole's cell, with a search for lower electronic states, in our DFT code (672 atoms): 486 s on 16 vCPUs (AMD EPYC).", "a search of a defect's sites and shapes, with the learned potential PET-MAD, 2 runs (672 atoms): 155 to 185 s each on 16 vCPUs (Intel Xeon).", "r²SCAN relaxation of the defect in the dipole's cell, with a search for lower electronic states, in our DFT code, 12 runs (672 atoms): 425 to 2,568 s each on 16 vCPUs (AMD EPYC).", "relaxations with a learned potential, and not DFT, 7 runs (672 atoms): 5 to 20 s each on one shared H100.", "r²SCAN relaxation of the defect in the dipole's cell, with a search for lower electronic states, in our DFT code, 2 runs (672 atoms): 50 to 209 s each on one H100.", "r²SCAN relaxation of the host after the guest has left, in the dipole's cell, with a search for lower electronic states, in our DFT code, 2 runs (672 atoms): 581 to 1,086 s each on 16 vCPUs (AMD EPYC, Intel Xeon).", "HSE06 single point of the defect in the dipole's cell, with a search for lower electronic states, in our DFT code, 2 runs (672 atoms): 42 to 55 s each on one H200.", "HSE06 single point of the host alone in the dipole's cell, with a search for lower electronic states, in our DFT code (672 atoms): 36 s on one H200.", "HSE06 single point of the defect in the dipole's cell, with a search for lower electronic states, in our DFT code (672 atoms): 46 s on one H100.", "r²SCAN relaxation of carriers that the clean core traps, in the dipole's cell, with a search for lower electronic states, in our DFT code, 10 runs (672 atoms): 602 to 3,922 s each on 16 vCPUs (AMD EPYC, Intel Xeon).", "HSE06 single point of carriers that the clean core traps, in the dipole's cell, with a search for lower electronic states, in our DFT code, 2 runs (672 atoms): 37 to 50 s each on one H200.", "HSE06 single point of carriers that the clean core traps, in the dipole's cell, with a search for lower electronic states, in our DFT code, 4 runs (672 atoms): 1,436 to 2,015 s each on 32 vCPUs (Intel Xeon).", "r²SCAN relaxation of the host after the guest has left, in the dipole's cell, with a search for lower electronic states, in our DFT code, 3 runs (672 atoms): 23 to 27 s each on one H100.", "dielectric-dependent r²SCAN hybrid single point of the defect in the dipole's cell, with a search for lower electronic states, in our DFT code (672 atoms): 55 s on one H200.", "dielectric-dependent r²SCAN hybrid single point of the host alone in the dipole's cell, with a search for lower electronic states, in our DFT code (672 atoms): 53 s on one H200.", "r²SCAN relaxation of the host alone in the perfect supercell, with a search for lower electronic states, in our DFT code (672 atoms): 371 s on 16 vCPUs (AMD EPYC).", "r²SCAN relaxation of the defect in the perfect supercell, with a search for lower electronic states, in our DFT code, 4 runs (672 atoms): 563 to 4,685 s each on 16 vCPUs (AMD EPYC).", "HSE06 single point of the defect in the perfect supercell, with a search for lower electronic states, in our DFT code (672 atoms): 44 s on one H200.", "HSE06 single point of the host alone in the perfect supercell, with a search for lower electronic states, in our DFT code (672 atoms): 45 s on one H200.", "HSE06 single point of the defect in the perfect supercell, with a search for lower electronic states, in our DFT code (672 atoms): 45 s on one H100.", "dielectric-dependent r²SCAN hybrid single point of the defect in the perfect supercell, with a search for lower electronic states, in our DFT code (672 atoms): 53 s on one H200.", "dielectric-dependent r²SCAN hybrid single point of the host alone in the perfect supercell, with a search for lower electronic states, in our DFT code (672 atoms): 54 s on one H200."]}